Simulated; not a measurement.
{"formula": "CaNpP2", "space_group": "R-3m", "property": "Bader charges", "method": {"name": "r²SCAN, with Bader's analysis of the density", "program": "our DFT code", "known_error": "In our tests on over 100 crystals, our DFT code's and VASP's mean charges of an element differed by 0.01 e in the median, and by about 0.3 e at most, in perchlorates, where our DFT code's match a calculation with all the electrons."}, "notes": ["A Bader charge is not an oxidation state: in a salt it's usually smaller, and in an alloy it also counts how the atoms share the space.", "Our own script averages the atoms' charges, and gives any maximum of the density on a bond between two like atoms of a non-metal or metalloid to those atoms.", "Electrons between the atoms, as in an electride, count as an atom's unless the density has a maximum there.", "The values leave out spin–orbit coupling.", "The remaining notes are on the crystal's structure and ground state.", "A partly filled 5f shell has several states in r²SCAN, and a calculation can end in one that is up to 0.1 eV per atom above the lowest, with another gap and another ranking of the magnetic orders. In our tests, r²SCAN's volumes for metals with moments on uranium, plutonium or americium ran from 6% too small to 15% too large.", "The ground state's moments on neptunium are the spins alone, without the orbital moments that spin–orbit coupling brings. The real moments on neptunium, and their order, may be quite different, and in many such metals they vanish.", "DFT can miss strong correlation in the 5f bands of neptunium, so the real states at the Fermi level may be quite different.", "r²SCAN can give a metal moments that are too large, or that the real one lacks, and can choose the wrong order."], "caution": "The crystal's structure or ground state is in some doubt; see the notes after the results.", "values": {"mean_charges_e": {"Ca": 1.45, "Np": 1.72, "P": -1.59}, "mean_basin_volumes_Å3": {"Ca": 14.0, "Np": 20.4, "P": 30.9}}, "structure": {"cell": {"a": 4.067, "c": 20.133}, "sites": [["Ca", "3a", 0, 0, 0], ["Np", "3b", 0, 0, 0.5], ["P", "6c", 0, 0, 0.2431]], "relaxed_in": "r²SCAN", "starting_structure": "a calculated one from the Alexandria database"}, "ground_state": {"method": "r²SCAN", "program": "our DFT code", "energy_above_hull_meV_per_atom": 7, "magnetic_order": "antiferromagnetic", "kind_of_order_is_decided_in_this_method": false}, "notes_on_the_results": {"notes": ["The remaining notes are on the crystal's structure and ground state.", "The magnetic order is undecided, since the lowest states are too close to rank with confidence.", "Spin–orbit coupling takes the ground state's density of states at the Fermi level from 0.30 to 0.53 per eV per atom. So large a change may come from a sharp peak, and is then unreliable."]}, "run_times": {"this_property": ["Our DFT code, r²SCAN single point with Bader charges (8 atoms, 1,024 k-points, spin-polarised): 35 s on 16 vCPUs (Intel Xeon)."]}}